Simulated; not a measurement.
{"formula": "Cs2Co2PdSe4", "space_group": "Fmmm", "property": "a calculation that gave no result", "of": {"calculation": "magnetocrystalline anisotropy", "settings": {"functional": "r2SCAN", "self-consistent": true}}, "method": {"name": "magnetocrystalline anisotropy, for the crystal as relaxed in r²SCAN+rVV10", "program": "dft"}, "notes": ["The remaining notes are on the crystal's structure and ground state.", "r²SCAN's large moments can open a gap in a chalcogenide or pnictide of Fe, Co or Ni that is really a metal, as FeSe is, though a real gap may also be over twice as wide.", "r²SCAN+rVV10 can choose the wrong magnetic order, or give one to a crystal that really has none."], "caution": "The crystal's structure or ground state is in some doubt; see the notes after the results.", "structure": {"cell": {"a": 6.191, "b": 10.795, "c": 14.457}, "sites": [["Cs", "8i", 0, 0, 0.3386], ["Co", "8e", 0.25, 0.25, 0], ["Pd", "4a", 0, 0, 0], ["Se", "16m", 0, 0.1755, 0.1097]], "relaxed_in": "r²SCAN+rVV10", "starting_structure": "a calculated one, made by putting other elements into a structure from the Materials Project or the Crystallography Open Database and relaxing it with the learned potential PET-OMat"}, "ground_state": {"method": "r²SCAN+rVV10", "program": "dft", "energy_above_hull_meV_per_atom": 59, "magnetic_order": "antiferromagnetic"}, "notes_on_the_results": {"notes": ["The anisotropy is not settled, since letting the spins cant changes it by more than their canting explains, as where the runs fill the orbitals in different ways. The finest k-mesh has 75 points, with a smearing of 0.05 eV.", "The remaining notes are on the crystal's structure and ground state.", "Against the structure on which the magnetic orders were first compared, the lowest one's relaxation strains the crystal by up to 1.8%."]}, "run_times": {"this_calculation": ["r²SCAN single point with force-theorem magnetic anisotropy, stopped by an error, 3 runs (9 atoms, 75 k-points, spin-polarised): 44 s to 2.0 min each on 16 vCPUs (Intel Xeon), summing to 3.9 min.", "r²SCAN single point (9 atoms, 75 k-points, spin-polarised): 86 s on 4 vCPUs (Intel Xeon).", "pymatgen, Ewald sums of magnetic dipoles: 1 s on 4 vCPUs (Intel Xeon).", "r²SCAN+SOC single point, 6 runs (9 atoms, 75 k-points): 90 s to 8.3 min each on 16 vCPUs (Intel Xeon), summing to 26 min.", "Together these used 8.0 vCPU-hours."]}}